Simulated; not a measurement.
{"material": "rutile TiO₂ with 1 Hf for Ti in 8 formula units, as a (101) film clamped to the lattice of SnO₂", "wanted": "its permittivity, soft modes and gap, as a capacitor's dielectric", "series": ["rutile TiO₂ with 1 M for Ti in 8 formula units, as a (101) film clamped to the lattice of SnO₂: M changes", "rutile TiO₂ with 1 Hf for Ti in 8 formula units, as a (hkl) film clamped to the lattice of SnO₂: the film's plane changes", "rutile TiO₂ with 1 Hf for Ti in 8 formula units, as a (101) film clamped to the lattice of an electrode: the electrode changes"], "method": "Plane-wave PAW DFT in VASP 6.6.1 (a patched build, r10), at 0 K and without spin, in a neutral periodic cell, Ti₇HfO₁₆. It has a cutoff of 600 eV, mostly the GW potentials, a correction for Pulay stress, and 16 k-points, moved a quarter of a step off Γ. The learned potential PET-MAD searched for distortions from 33 shaken starts, and PBEsol relaxed its lowest 3 minima and went on from the lowest. Each functional relaxed the atoms and the lattice itself, and went on downhill wherever a vibration at Γ was unstable, alone or with a strain, whose stiffness was taken from the learned potential. So only distortions with this cell's period were tried. The film is a bulk cell with no surfaces, which can stretch and shear out of its plane. Its strain is counted from the stress-free cell's lattice in the same functional, with the shear that its dopants' order gives it, and is positive in tension. The electrode gives only its lattice, which is relaxed in that functional without spin. The misfit is between the two crystals' lattices, each averaged to its ideal phase's symmetry. Force constants are by central differences: along all 69 directions in PBEsol, and along the soft and polar ones (12 in r²SCAN+rVV10 and 13 in the LDA) in the others, with PBEsol's between the rest. Optical permittivities and Born charges are by perturbation theory, which VASP doesn't have for meta-GGAs. So each permittivity that is labelled r²SCAN+rVV10 has that functional's structure and forces, but PBEsol's optical part and Born charges on that structure. For fields of 1 MV/cm, the atoms are relaxed at fixed strain under the field's forces on their zero-field Born charges, with the symmetry that the field leaves. Gaps are on a finer mesh through Γ. A hybrid's is for the r²SCAN+rVV10 structure, as PBEsol's gap there plus the hybrid's change from it on a coarse mesh. The dielectric-dependent hybrid is PBE0 with its share of exact exchange set to 1 over PBEsol's mean optical permittivity there.", "definitions": "Permittivities are relative and at fixed strain, for one domain with classical ions at 0 K, and have no part from moving walls, hopping defects or carriers. a, b and c are the conventional axes of the ideal rutile structure, as this cell deforms them. Where it shears them, values along a, b and c are along the three perpendicular directions that lie nearest to them. A mean is a third of the trace. A numerical range is for every force constant being 0.1 eV/Å² stiffer or softer, and a permittivity is given as over a value where a direction that carries a dipole is too flat to resolve. The permittivity between two fields is the change in electric displacement over the change in field, each applied to the relaxed cell. An axis's soft mode is the lowest transverse vibration that gives at least a tenth of the ions' permittivity along it, or else the one that gives most. Where several give about a tenth, a slight change in the forces can change which that is. Even with no strain, a film's plane can split equal vibrations, and so their share. A negative frequency is an imaginary one. A polar distortion is one that allows a polarisation which the ions on their ideal sites wouldn't, and may be only a dopant's off-centring. Shifts are from the nearest ideal sites, less the anions' mean shift. Their polarisation has no part from the electrons, and includes that of the atoms that move around a dopant or vacancy, which isn't ferroelectricity. Space groups hold within 0.012 Å, and coordinations are Hoppe's effective ones. A cell's framework is the bonds of the cations on Ti's sites, up to 1.3 times each one's mean length. The cell counts as its phase while it keeps most of the ideal framework's bonds, gains few others, and keeps roughly its shape, so it may be tilted, distorted, or rebuilt around a dopant.", "known_errors": ["Against measurements, where the first method is judged by marks that were set beforehand. In these checks alone, a cell with any polar distortion counts as having a 1/ε of 0, since none of the measured crystals is ferroelectric.", "1/ε of rutile, anatase, SnO₂ and GeO₂ at room temperature, in r²SCAN+rVV10, PBEsol and the LDA: 7 values are off by a mean 27%, 31% and 21%, or with signs −23%, −31% and −19% (mark 20%). That misses.", "1/ε of rutile, titanates and BaZrO₃ under 50 K, in r²SCAN+rVV10, PBEsol and the LDA: 6 values are off by a mean 32%, 49% and 31%, or with signs −27%, −49% and −2.7% (mark 20%). That misses.", "1/ε between undoped oxides or their axes, in r²SCAN+rVV10, PBEsol and the LDA: 20 changes are off by 23%, 24% and 26% of their mean size (mark 50%); the sign is right in 20, 20 and 20 of 20 (mark 80%). That passes. Scored again afterwards, with each polar cell's own permittivity: 20 changes are off by 24%, 26% and 26% of their mean size; the sign is right in 20, 19 and 20 of 20.", "1/ε with doping or alloying, in rutile, perovskites and MgO, where Al in rutile has only a sign, in r²SCAN+rVV10, PBEsol and the LDA: 7 changes are off by 132%, 122% and 136% of their mean size (mark 50%); the sign is right in 8, 5 and 7 of 10 (mark 80%). That misses. Scored again afterwards, with each polar cell's own permittivity: 7 changes are off by 62%, 72% and 63% of their mean size; the sign is right in 8, 6 and 7 of 10.", "Anatase's soft mode under strain, with no measurement on strained rutile, in r²SCAN+rVV10, PBEsol and the LDA: 3 changes are off by 113%, 121% and 62% of their mean size (mark 50%); the sign is right in 3, 3 and 3 of 3 (mark 100%). That misses.", "SrTiO₃'s permittivity between ±1 MV/cm at room temperature, from a fit that is probably extrapolated, and which of two directions in rutile a field lowers more, in r²SCAN+rVV10, PBEsol and the LDA: 1 value is off by 39%, 54% and 17%, or with signs 39%, 54% and 17% (mark 30%); the sign is right in 1, 1 and 1 of 1 (mark 100%). That misses.", "Undoped oxides' soft modes at room temperature, in r²SCAN+rVV10, PBEsol and the LDA: 11 values are off by a mean 17%, 27% and 15%, or with signs −14%, −27% and −9% (mark 15%). That misses.", "Lattice constants from rutile to RuO₂, IrO₂ and SnO₂, in r²SCAN+rVV10, PBEsol and the LDA: 6 changes are off by 10%, 17% and 16% of their mean size (mark 20%); the sign is right in 6, 6 and 6 of 6 (mark 100%). That passes.", "Undoped oxides' lattice constants at room temperature, in r²SCAN+rVV10, PBEsol and the LDA: 12 values are off by a mean 0.2%, 0.3% and 1.2%, or with signs −0.2%, −0.3% and −1.2% (mark 0.5%). That passes.", "Undoped oxides' optical permittivity, which for the first method is PBEsol's on its structure, in r²SCAN+rVV10, PBEsol and the LDA: 7 values are off by a mean 15%, 16% and 15%, or with signs 15%, 16% and 15% (mark 10%). That misses.", "Undoped oxides' gaps, mostly optical ones, in HSE06, the dielectric-dependent hybrid, r²SCAN+rVV10, PBEsol and the LDA: 18 values are off by a mean 8%, 6%, 29%, 42% and 40%, or with signs −2.6%, 3.0%, −29%, −42% and −40% (mark 10%); 11 changes are off by 38%, 20%, 38%, 48% and 43% of their mean size (mark 50%); the sign is right in 10, 11, 10, 9 and 10 of 11 (mark 80%). That passes.", "Undoped rutile TiO₂ is much too soft here. Its permittivity in r²SCAN+rVV10 is about 270 along a and 440 along c, against a measured 90 and 167 at room temperature, and 115 and 251 at 4 K (Samara and Peercy). So it probably turns polar too readily with strain or dopants. In PBEsol even the stress-free crystal distorts, by its vibration at (½, ½, ¼), which the real one doesn't.", "A ferroelectric cell's permittivity is that of one frozen domain. So a dopant or strain that makes it more polar can lower it here, and yet raise it at room temperature, by bringing the Curie point nearer. No such permittivity has a check against measurements.", "A finer k-mesh moved a soft mode's force constant by up to 0.1 eV/Å² in rutile, anatase and SrTiO₃, which is about 3% of a permittivity of 100, and 30% of one of 1,000. Equivalent axes can differ by as much. Four cases were repeated whole on finer meshes, which moved their gaps by under 1%.", "In the first 63 repeats in Quantum ESPRESSO, with other potentials, PBEsol's 1/ε differed by a median 3%. Soft crystals differed more: KTaO₃'s permittivity was about 330 here and 2,500 there, and BaO's 109 and 75.", "A doped cell is one arrangement, and not an average over them. So the arrangement, and the cell's shape, can decide the sign of a change, and of a trend with the share.", "The learned potential slightly favours polar forms. Of the first 135 cells that were searched again from another seed, two ended lower, by 1 and 4 meV per formula unit. "], "doubts": ["Some of these results are doubtful; see the notes after them."], "static_permittivity_normal_to_the_film": {"r²SCAN+rVV10": 143, "PBEsol": 126, "LDA": 131}, "static_permittivity_along_a_b_c": {"r²SCAN+rVV10": [97.1, 103, 182], "PBEsol": [68.2, 66.8, 163], "LDA": [97.2, 98.3, 178]}, "mean_static_permittivity": {"r²SCAN+rVV10": 127, "PBEsol": 99.5, "LDA": 125}, "principal_static_permittivities": {"r²SCAN+rVV10": [80.9, 116, 185], "PBEsol": [54.6, 79.2, 165], "LDA": [80.0, 107, 187]}, "optical_permittivity_along_a_b_c": {"PBEsol on the r²SCAN+rVV10 structure": [6.22, 6.19, 7.86], "PBEsol": [6.02, 5.99, 7.71], "LDA": [6.3, 6.27, 7.96]}, "normal to the film": {"static_permittivity's_numerical_range": {"r²SCAN+rVV10": [134, 152], "PBEsol": [120, 134], "LDA": [125, 138]}, "permittivity_between_fields_of_±1_MV_per_cm": {"r²SCAN+rVV10": 138, "PBEsol": 125, "LDA": 129}, "polarisation_gained_in_each_field_uC_per_cm2": {"r²SCAN+rVV10": [12.49, 11.75], "PBEsol": [11.24, 10.67], "LDA": [11.62, 11.12]}, "energy_stored_in_each_field_J_per_cm3": {"r²SCAN+rVV10": [6.14, 5.72], "PBEsol": [5.61, 5.26], "LDA": [5.79, 5.48]}}, "soft_mode_along_a_b_c_per_cm": {"r²SCAN+rVV10": [61, 57, 87], "PBEsol": [69, 107, 91], "LDA": [57, 60, 57]}, "its_share_of_the_ions'_permittivity": {"r²SCAN+rVV10": [0.27, 0.29, 0.34], "PBEsol": [0.13, 0.29, 0.25], "LDA": [0.26, 0.13, 0.11]}, "the_cell's_lowest_and_highest_optical_vibration_per_cm": {"PBEsol": [67, 769]}, "gap_eV": {"r²SCAN+rVV10": 2.49, "PBEsol": 2.23, "LDA": 2.11, "HSE06": 3.68, "dielectric-dependent hybrid": 3.48}, "dielectric-dependent_hybrid's_share_of_exact_exchange": 0.148, "space_group": {"r²SCAN+rVV10": "P1, with a polar distortion", "PBEsol": "P1, with a polar distortion", "LDA": "P1, with a polar distortion"}, "a_b_c_A": {"r²SCAN+rVV10": [4.749, 4.747, 2.969], "PBEsol": [4.778, 4.769, 2.956], "LDA": [4.721, 4.725, 2.936]}, "angles_deg": {"r²SCAN+rVV10": [90.0, 92.9, 90.5], "PBEsol": [90.0, 93.0, 90.7], "LDA": [90.0, 93.3, 90.4]}, "volume_per_formula_unit_A3": {"r²SCAN+rVV10": 33.42, "PBEsol": 33.63, "LDA": 32.68}, "mean_polar_shift_of_Ti_along_a_b_c_A": {"r²SCAN+rVV10": [0.031, -0.028, -0.013], "PBEsol": [0.033, -0.034, -0.014], "LDA": [0.025, -0.025, -0.012]}, "polarisation_of_the_ions'_shifts_by_formal_charges_uC_per_cm2": {"r²SCAN+rVV10": 6.8, "PBEsol": 7.7, "LDA": 6.0}, "as_a_film": {"normal_along_a_b_c": [0.54, 0.0, 0.84], "electrode's_a_c_A": {"r²SCAN+rVV10": [4.747, 3.201], "PBEsol": [4.769, 3.211], "LDA": [4.724, 3.192]}, "strain_of_a_c_that_sets_the_plane_percent": {"r²SCAN+rVV10": [2.74, 7.18], "PBEsol": [2.98, 7.89], "LDA": [3.01, 8.0]}, "mean_stress_in_the_plane_GPa": {"r²SCAN+rVV10": 9.5, "PBEsol": 8.6, "LDA": 10.6}, "energy_over_the_stress-free_cell_meV_per_formula_unit": {"r²SCAN+rVV10": 77.0, "PBEsol": 78.6, "LDA": 92.4}}, "what_explains_them_in_r²SCAN+rVV10": {"by_element": {"Ti": {"mean_bond_A": 1.951, "shortest_bond_A": 1.852, "coordination": 5.4, "largest_shift_A": 0.23, "mean_PBEsol_born_charge_along_a_b_c_e": [5.44, 5.37, 7.24]}, "Hf": {"mean_bond_A": 2.08, "shortest_bond_A": 2.05, "coordination": 6.0, "largest_shift_A": 0.03, "mean_PBEsol_born_charge_along_a_b_c_e": [5.5, 5.85, 7.12]}, "O": {"largest_shift_A": 0.14, "mean_PBEsol_born_charge_along_a_b_c_e": [-2.72, -2.71, -3.61]}}, "framework's_bonds": {"ideal": 48, "lost": 0, "new": 0}, "valence_edge": {"over_the_mean_potential_at_the_oxygen_cores_eV": 122.6, "elements'_shares": {"O": 0.96}}, "conduction_edge": {"over_the_mean_potential_at_the_oxygen_cores_eV": 125.09, "elements'_shares": {"Ti": 0.96}}}, "changes": {"from": "rutile TiO₂ with 1 Hf for Ti in 8 formula units, stress-free", "1000 over the mean static permittivity": {"r²SCAN+rVV10": 2.9, "PBEsol": 6.0, "LDA": 2.7, "methods_agree_on_the_sign": "yes"}, "the gap, in eV": {"r²SCAN+rVV10": 0.15, "PBEsol": 0.24, "LDA": 0.17, "HSE06": 0.14, "dielectric-dependent hybrid": 0.25, "methods_agree_on_the_sign": "yes"}}, "wholly_in_r²SCAN+rVV10": {"no_result": "The runs in finite fields, for r²SCAN+rVV10's own optical permittivity and Born charges, hadn't converged, since those charges were far from adding up to zero."}, "r²SCAN+rVV10_structure": {"cell_A": [[4.721, 4.724, -0.232], [4.765, -4.771, -0.232], [-4.734, 0.026, -5.706]], "fractional_positions": {"Ti": "0.3625 0.9065 0.7571; 0.8866 0.3439 0.7431; 0.2697 0.2586 0.5022; 0.6271 0.1488 0.2499; 0.9856 0.9838 0.0011; 0.7385 0.7483 0.5061; 0.5116 0.5217 0.0006", "Hf": "0.1232 0.6198 0.2499", "O": "0.3729 0.1773 0.7471; 0.3737 0.5578 0.7415; 0.0627 0.7621 0.5224; 0.4556 0.7554 0.5117; 0.1248 0.3099 0.2487; 0.1252 0.9337 0.2511; 0.1871 0.4839 0.9772; 0.8728 0.0660 0.7470; 0.8764 0.6901 0.7574; 0.5552 0.2463 0.4984; 0.9361 0.2453 0.4915; 0.6267 0.4336 0.2547; 0.3131 0.0061 0.0088; 0.6952 0.0032 0.0020; 0.6235 0.8079 0.2442; 0.7942 0.4900 0.9864"}}, "notes_on_the_results": {"doubts": ["The dopants have one of several orientations to the film, the same at every strain. In the stress-free cell, PBEsol's permittivity is 251 normal to this plane, and 251 to 320 over the planes that are equivalent without dopants or distortions.", "In r²SCAN+rVV10, PBEsol and the LDA the cell is polar, so its permittivity may be a frozen ferroelectric's, and far from that at room temperature."]}, "run_times": ["a search with the learned potential PET-MAD, 3 runs (12 to 24 atoms): 35 to 121 s each on 16 vCPUs (AMD EPYC, Intel Xeon).", "PBEsol relaxation in VASP, 7 runs (12 to 24 atoms): 155 to 546 s each on 16 vCPUs (AMD EPYC, Intel Xeon).", "PBEsol forces on displaced atoms in VASP, 16 runs (24 atoms): 677 to 1,774 s each on 16 vCPUs (AMD EPYC, Intel Xeon).", "r²SCAN+rVV10 relaxation in VASP, 4 runs (12 to 24 atoms): 706 to 1,251 s each on 16 vCPUs (AMD EPYC).", "PBEsol permittivity and Born charges by perturbation theory in VASP, 3 runs (24 atoms): 980 to 1,171 s each on 16 vCPUs (AMD EPYC, Intel Xeon).", "r²SCAN+rVV10 forces on displaced atoms in VASP, 12 runs (24 atoms): 422 to 1,106 s each on 16 vCPUs (AMD EPYC, Intel Xeon).", "r²SCAN+rVV10 relaxation under constant forces in VASP, 4 runs (24 atoms): 674 to 1,794 s each on 16 vCPUs (AMD EPYC, Intel Xeon).", "r²SCAN+rVV10 levels on a fine mesh in VASP (24 atoms): 518 s on 16 vCPUs (AMD EPYC).", "PBEsol relaxation under constant forces in VASP, 2 runs (24 atoms): 362 to 409 s each on 16 vCPUs (AMD EPYC).", "PBEsol levels on a fine mesh in VASP, 3 runs (24 atoms): 166 to 347 s each on 16 vCPUs (AMD EPYC, Intel Xeon).", "LDA relaxation in VASP, 3 runs (12 to 24 atoms): 314 to 656 s each on 16 vCPUs (AMD EPYC, Intel Xeon).", "LDA forces on displaced atoms in VASP, 5 runs (24 atoms): 563 to 777 s each on 16 vCPUs (AMD EPYC).", "LDA permittivity and Born charges by perturbation theory in VASP (24 atoms): 1,007 s on 16 vCPUs (Intel Xeon).", "LDA relaxation under constant forces in VASP, 2 runs (24 atoms): 416 to 417 s each on 16 vCPUs (AMD EPYC).", "LDA levels on a fine mesh in VASP (24 atoms): 369 s on 16 vCPUs (AMD EPYC).", "HSE06 single point in VASP, 2 runs (24 atoms): 677 to 901 s each on 32 vCPUs (AMD EPYC, Intel Xeon).", "dielectric-dependent hybrid single point in VASP (24 atoms): 985 s on 32 vCPUs (AMD EPYC).", "r²SCAN+rVV10 permittivity and Born charges in finite fields in VASP (24 atoms): 1,532 s on 32 vCPUs (AMD EPYC)."]}